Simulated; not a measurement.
{"formula": "SrPdZn2Si", "space_group": "Imm2", "property": "electric field gradients and quadrupole couplings", "method": {"name": "r²SCAN", "program": "our DFT code", "known_error": "In our tests on 74 crystals, 83 quadrupole couplings of various elements lay typically 10% from the measured ones, and within 25% four times in five, though small ones can be far off."}, "notes": ["The gradients are for atoms at rest. Vzz is the tensor's principal value of largest size. A coupling is the size of eQVzz/h, for the isotope's tabulated quadrupole moment Q (Stone, IAEA, INDC(NDS)-0833, 2021). A site's number counts its element's sites in the structure's order.", "The gradient at Pd is what is left of large parts that cancel. In our repeats of gradients over 0.3 × 10²¹ V/m² that passed our other checks, our DFT code's and VASP's sizes differed by over a quarter at 3 of 36 sites of Pd and 12 of 55 of Pt."], "caution": "Some of these results are doubtful; see the notes after them.", "values": {"sites": {"Sr": {"Vzz_1e21_V_per_m2": 1.61, "asymmetry": 0.48, "isotope": "87Sr", "quadrupole_coupling_size_MHz": 11.9, "highest_NQR_line_MHz": 1.94}, "Pd": {"Vzz_1e21_V_per_m2": 7.29, "asymmetry": 0.84, "isotope": "105Pd", "quadrupole_coupling_size_MHz": 116, "highest_NQR_line_MHz": 31.6}, "Zn1": {"Vzz_1e21_V_per_m2": 2.32, "asymmetry": 0.95, "Vzz_axis": "along a", "isotope": "67Zn", "quadrupole_coupling_size_MHz": 6.84, "highest_NQR_line_MHz": 1.82}, "Zn2": {"Vzz_1e21_V_per_m2": -2.2, "asymmetry": 0.74, "Vzz_axis": "along a", "isotope": "67Zn", "quadrupole_coupling_size_MHz": 6.49, "highest_NQR_line_MHz": 1.79}, "Si": {"Vzz_1e21_V_per_m2": 2.22, "asymmetry": 0.01}}}, "structure": {"cell": {"a": 4.338, "b": 4.39, "c": 10.114}, "sites": [["Sr", "2a", 0, 0, 0], ["Pd", "2b", 0, 0.5, 0.2617], ["Zn", "2a", 0, 0, 0.619], ["Zn", "2b", 0, 0.5, 0.7523], ["Si", "2a", 0, 0, 0.3696]], "relaxed_in": "r²SCAN", "starting_structure": "a calculated one from the Alexandria database"}, "ground_state": {"method": "r²SCAN", "program": "our DFT code", "energy_above_hull_meV_per_atom": 60, "magnetic_order": "none"}, "notes_on_the_results": {"notes": ["At Sr, Pd and Si, a coarser mesh of k-points may change the gradient by up to a quarter, or by 0.04 × 10²¹ V/m² where it is small.", "Where the asymmetry is near 1, Vzz's sign and axis say little."]}, "run_times": {"this_property": ["Our DFT code, r²SCAN single point with electric field gradients (5 atoms, 4,096 k-points): 21 s on 16 vCPUs (AMD EPYC).", "Our DFT code, r²SCAN single point with electric field gradients (5 atoms, 2,025 k-points): 37 s on 4 vCPUs (AMD EPYC).", "Together these used 8.1 vCPU-minutes."]}}